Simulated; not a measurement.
{"formula": "Ta2Rh3Ir3", "space_group": "Pmmm", "property": "Mössbauer parameters", "of": {"nucleus": "193Ir"}, "method": {"name": "r²SCAN", "program": "dft", "known_error": "These runs use's own PAW data, which differ from the ground state's."}, "notes": ["Spin–orbit coupling is left out, which can move the gradients at and beside Ta and Ir. In our tests it moved some heavy elements' by next to nothing, and Bi's in Bi₂Se₃ by over half.", "Where the asymmetry is near 1, the signs and Vzz's axis say little."], "values": {"sites": {"Ir1": {"isomer_shift_mm_per_s": 0.87, "quadrupole_splitting_mm_per_s": -0.87, "Vzz_1e21_V_per_m2": -5.61, "asymmetry": 0.06, "Vzz_axis": "along b"}, "Ir2": {"isomer_shift_mm_per_s": 0.71, "quadrupole_splitting_mm_per_s": 0.78, "Vzz_1e21_V_per_m2": 4.44, "asymmetry": 0.93, "Vzz_axis": "along c"}, "Ir3": {"isomer_shift_mm_per_s": 0.68, "quadrupole_splitting_mm_per_s": 0.58, "Vzz_1e21_V_per_m2": 3.3, "asymmetry": 0.97, "Vzz_axis": "along c"}}, "mean_isomer_shift_mm_per_s": 0.76}, "structure": {"cell": {"a": 3.88, "b": 3.898, "c": 7.731}, "sites": [["Ta", "2q", 0, 0, 0.2493], ["Rh", "1e", 0, 0.5, 0], ["Rh", "2t", 0.5, 0.5, 0.2498], ["Ir", "1b", 0.5, 0, 0], ["Ir", "1d", 0.5, 0, 0.5], ["Ir", "1g", 0, 0.5, 0.5]], "relaxed_in": "r²SCAN", "starting_structure": "a calculated one from the Open Quantum Materials Database"}, "ground_state": {"method": "r²SCAN", "program": "dft", "energy_above_hull_meV_per_atom": 0, "magnetic_order": "none"}, "notes_on_the_results": {"notes": ["The parameters are for atoms at rest. Velocities are for the γ ray of 73 keV. The splitting has the sign of eQVzz, for the ground level's tabulated quadrupole moment Q of +751 mb (Stone, IAEA, INDC(NDS)-0833, 2021). A site's number counts its element's sites in the structure's order.", "By Löwdin's projections in the DFT code, Ir1's d orbitals hold 7.91 electrons, and dxy + dx²−y² − (dxz + dyz)/2 − dz² is +0.01, with z along the axis of Vzz; Ir2's d orbitals hold 7.90 electrons, and dxy + dx²−y² − (dxz + dyz)/2 − dz² is −0.02, with z along the axis of Vzz; Ir3's d orbitals hold 7.89 electrons, and dxy + dx²−y² − (dxz + dyz)/2 − dz² is −0.03, with z along the axis of Vzz. These counts move charge from anions to cations, so they compare only between sites with like neighbours, and to about 0.03 electron. A positive imbalance makes Vzz more positive, but uneven p orbitals, which aren't counted, often outweigh it.", "The isomer shift is against Ir metal, from the density at the nucleus by a straight line that is fitted to the measured shifts of 7 sites. So few sites make the known error itself unsure, and five of them are complex ions, which we calculated in salts of our own choice."]}, "run_times": {"this_property": ["r²SCAN single point with electric field gradients (8 atoms, 3,468 k-points): 3.9 min on 4 vCPUs (Intel Xeon).", "r²SCAN single point with electric field gradients on a coarser k-mesh as a check (8 atoms, 1,568 k-points): 83 s on 4 vCPUs (Intel Xeon).", "r²SCAN single point (8 atoms, 800 k-points): 35 s on 4 vCPUs (AMD EPYC).", "Together these used 23 vCPU-minutes."]}}